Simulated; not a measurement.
{"formula": "AmScSb", "space_group": "P4/nmm", "property": "Mössbauer parameters", "of": {"nucleus": "121Sb"}, "method": {"name": "r²SCAN+rVV10", "program": "dft", "known_error": "In our tests its isomer shifts missed 16 measured ones by 0.5 mm/s on average, and its quadrupole couplings missed 83 measured ones of various elements, three of them Sb's, by 10% in the median."}, "notes": ["The parameters are for atoms at rest. Velocities are for the γ ray of 37.13 keV. The coupling is eQVzz, for the ground level's tabulated quadrupole moment Q of −543 mb (Stone, IAEA, INDC(NDS)-0833, 2021).", "The hyperfine field rests on the calculated magnetic order, leaves out its orbital and dipolar parts, and isn't given as a value. At Sb in Pd₂MnSb it was 15% too large (Phys. Rev. C 13, OSTI 7362589).", "The isomer shift is against InSb, from the density at the nucleus by a straight line that is fitted to the measured shifts of 16 sites. In our tests that line put InSb itself at +0.47 mm/s, and not at zero. How well it ranks similar crystals hasn't been tested.", "Spin–orbit coupling is left out, which can move the gradients at and beside Am and Sb. In our tests it moved some heavy elements' by next to nothing, and Bi's in Bi₂Se₃ by over half.", "The gradients are those of the magnetic state, whose order, uneven filling of the orbitals or slight distortion can give a site a gradient or an asymmetry that the structure's symmetry forbids.", "The remaining notes are on the crystal's structure and ground state.", "Nearly all the compounds of Am from which the hull is built are copies of like elements' compounds, so a missing competing phase is likelier than usual.", "A partly filled 5f shell has several states in r²SCAN, and a calculation can end in one that is up to 0.1 eV per atom above the lowest, with another gap and another ranking of the magnetic orders. In our tests, r²SCAN's volumes for metals with moments on americium ran from 4 to 15% too large. In our tests against measurement, r²SCAN bound trivalent americium too weakly, by about 0.8 eV for each Am atom, and tetravalent by 0.4. So it can make americium divalent where it really isn't.", "The ground state's moments on americium are the spins alone, without the orbital moments that spin–orbit coupling brings. In trivalent americium, the usual kind, the orbital moment cancels the spin, so americium may really have no moment.", "DFT can miss strong correlation in the 5f bands of americium, so the real states at the Fermi level may be quite different.", "r²SCAN+rVV10 can give a metal moments that are too large, or that the real one lacks, and can choose the wrong order."], "caution": "The crystal's structure or ground state is in some doubt; see the notes after the results.", "values": {"sites": {"Sb": {"isomer_shift_mm_per_s": 1.77, "quadrupole_coupling_mm_per_s": -0.97, "Vzz_1e21_V_per_m2": 2.2, "asymmetry": 0, "Vzz_axis": "along c (towards a neighbouring Am)", "contact_hyperfine_field_T": null}}}, "structure": {"origin_choice": 2, "cell": {"a": 4.487, "c": 8.161}, "sites": [["Am", "2c", 0.25, 0.25, 0.356], ["Sc", "2a", 0.75, 0.25, 0], ["Sb", "2c", 0.25, 0.25, 0.7555]], "relaxed_in": "r²SCAN+rVV10", "starting_structure": "a guess, made by putting other elements into another crystal's structure, with its cell estimated from like compounds, by learned potentials and a fit to DFT's volumes"}, "ground_state": {"method": "r²SCAN+rVV10", "program": "dft", "energy_above_hull_meV_per_atom": 12, "magnetic_order": "ferromagnetic"}, "notes_on_the_results": {"notes": ["At Sb the calculation gives a contact hyperfine field of −27.8 T, counted as positive along the crystal's net spin moment.", "By Löwdin's projections, Sb's valence shell holds 1.41 s and 3.81 p electrons, of which the p orbital along the axis of Vzz holds 1.27 electrons, and the two across it 1.27 each on average. These counts move charge from anions to cations, so they compare only between sites with like neighbours, and to about 0.03 electron. In our tests an imbalance of under 0.2 electron followed the gradient poorly. In a few test crystals an s electron was worth about −19 mm/s of shift, and a p electron +1.", "The remaining notes are on the crystal's structure and ground state.", "The crystal lies 12 meV per atom above another structure of this formula, one built by analogy with a form of NdScSb, in space group I4/mmm.", "Spin–orbit coupling takes the ground state's density of states at the Fermi level from 0.51 to 0.79 per eV per atom. So large a change may come from a sharp peak, and is then unreliable."]}, "run_times": {"this_property": ["r²SCAN+rVV10 single point with electric field gradients, 2 runs (6 atoms, spin-polarised): 28 s (2,268 k-points) and 43 s (1,152 k-points) on 16 vCPUs.", "r²SCAN+rVV10 single point (6 atoms, 512 k-points, spin-polarised): 1.9 min on 4 vCPUs (Intel Xeon).", "Together these used 27 vCPU-minutes."]}}